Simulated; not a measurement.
{"material": "amorphous Ge₇Se₆₈S₂₅", "family": "selector and phase-change alloys", "design": {"base": "Se", "second": "Ge", "second_percent": 7, "third": "S", "third_percent": 25, "fourth": null, "fourth_percent": 0}, "nominal_atomic_percent": {"Ge": 7.0, "S": 25.0, "Se": 68.0}, "method": "One cell of this glass, which learned potentials quenched from the melt and DFT then relaxed. One cell's values scatter about the glass's. The melts were cooled under a load, which was chosen to bring six trial glasses near their measured densities. So fast a quench leaves more disorder than a real glass has, and the composition may really crystallise or unmix. VASP then calculated the cells in r²SCAN+rVV10 at one k-point, without spin. A cell counts as relaxed if no force is over 0.15 eV/Å. A learned potential proposes how the ions follow a strain or a field, and directions in which it slides are pinned. That can leave one cell's modulus a fifth too high. The moduli are Voigt's averages, an upper bound. Neighbours are counted within 0.4 Å of the sum of their covalent radii but not across four-membered rings, and their means are over the atoms. The mean bond length averages each kind of bond's median. The formation energy is from the elements' crystals and molecules, whose runs had their own cutoff and k-meshes, with no correction. The electrons' responses are plain r²SCAN's. The spectrum is of independent electrons on a finer mesh, with the empty bands raised by HSE06's shift. Tauc's line is fitted where α is 100,000 to 400,000 per cm. The index is at 1550 nm, from that spectrum alone. The index leaves out the defects' absorption, below the Tauc gap or under 0.25 eV in r²SCAN. A nearly gapless cell's index can be a fifth from the others'.", "check_against_measurements": {"summary": "Against measurements on chalcogenide films and glasses, this method's mean error, and its root-mean-square error in a change, were: density 3% low and 4% (32 cases, and 1 with no value); Young's modulus 14% low and 20% (32 cases); index 7% high and 11% (18 cases); dielectric constant κ 4% high and 24% (8 cases, and 2 with no value); Tauc gap 22% low and 29% (27 cases). Over amorphous materials of all sorts, they were 1% high and 2% for 50 bond lengths, and 1% high and 13% for 53 coordination numbers. Between like materials the Tauc gap did no better than predicting no change. There were too few cases to judge dielectric constant κ. No formation energy or thermal conductivity was compared.", "properties": {"density": {"bar": "met", "least_change_taken_as_resolved": "10%"}, "Young's modulus": {"bar": "missed, with an error in a change of 20%, against a bar of 13% and 44% for predicting no change", "least_change_taken_as_resolved": "22%"}, "refractive index": {"bar": "missed, with an error in a change of 11%, against a bar of 3.5% and 22% for predicting no change", "least_change_taken_as_resolved": "13%"}, "mean bond length": {"bar": "missed, with an error in a change of 2.7% among films, against a bar of 2% and 22% for predicting no change", "least_change_taken_as_resolved": "4%"}, "mean coordination number": {"bar": "missed, with an error in a change of 13% (15% among films), against a bar of 10% and 69% for predicting no change", "least_change_taken_as_resolved": "17%"}}, "failed": {"Tauc gap, between like materials": "an error in a change of 29%, against a bar of 9% and 24% for predicting no change"}}, "atoms_in_the_cell": {"Ge": 7, "S": 25, "Se": 68}, "density_g_per_cm3": 3.727, "youngs_modulus_gpa": 10.818, "mean_coordination": 2.14, "mean_bond_length_angstrom": 2.304, "formation_energy_ev_per_atom": 0.03, "static_dielectric_constant": 7.338, "refractive_index": 2.471, "tauc_gap_ev": 1.719, "bulk_modulus_gpa": 10.177, "shear_modulus_gpa": 4.089, "electronic_dielectric_constant": 6.132, "hse06_gap_between_levels_at_gamma_ev": 1.927, "failures": [], "structure_from_the_learned_potential": {"cubic_cell_side_angstrom": 14.626, "positions_angstrom": {"Ge": [[5.779, 8.615, 11.614], [4.589, 11.482, 9.941], [5.794, 5.804, 9.664], [5.231, 13.832, 12.392], [9.061, 3.525, 4.453], [7.217, 3.511, 1.62], [11.934, 11.479, 9.278]], "S": [[9.265, 6.576, 6.193], [8.656, 9.724, 6.636], [1.866, 11.121, 1.273], [2.399, 2.839, 5.203], [14.592, 0.063, 0.058], [6.23, 12.109, 11.347], [3.001, 13.045, 9.913], [7.845, 12.482, 2.579], [3.867, 5.059, 8.728], [8.779, 3.607, 14.595], [13.942, 3.818, 0.068], [11.38, 5.249, 12.055], [13.402, 5.154, 3.099], [12.974, 12.856, 5.064], [6.451, 7.689, 8.571], [8.566, 12.722, 8.624], [9.073, 1.684, 13.962], [5.335, 4.141, 0.599], [0.174, 6.021, 4.26], [8.242, 0.081, 8.903], [7.63, 1.8, 4.725], [7.435, 8.704, 10.066], [5.448, 0.089, 7.259], [7.262, 4.116, 9.607], [10.722, 3.022, 3.079]], "Se": [[9.724, 6.718, 11.422], [7.785, 5.125, 3.267], [8.387, 0.616, 11.061], [6.297, 7.947, 0.46], [3.532, 6.223, 6.906], [12.698, 9.427, 1.467], [3.893, 11.126, 2.288], [13.956, 12.629, 14.129], [10.704, 1.342, 6.347], [11.025, 0.949, 0.131], [0.095, 8.957, 12.045], [5.273, 5.637, 5.288], [9.893, 4.49, 6.485], [0.851, 7.81, 8.697], [14.172, 13.14, 6.91], [0.07, 7.009, 10.786], [2.129, 8.864, 13.274], [3.649, 9.324, 3.681], [4.853, 2.099, 7.943], [6.266, 9.77, 13.632], [12.08, 13.067, 11.034], [6.842, 12.009, 4.426], [1.7, 0.036, 1.429], [14.014, 11.15, 8.153], [7.376, 9.717, 4.874], [2.876, 13.645, 12.037], [11.268, 9.205, 9.515], [3.808, 3.989, 2.192], [13.786, 9.691, 3.54], [6.165, 1.231, 11.554], [4.041, 6.038, 3.349], [14.345, 11.983, 3.563], [14.381, 3.351, 2.205], [4.102, 9.359, 7.167], [3.836, 14.22, 5.774], [0.32, 1.351, 9.933], [1.397, 9.024, 0.872], [8.499, 7.145, 0.198], [10.667, 13.449, 1.082], [0.766, 1.74, 6.056], [2.438, 5.183, 13.232], [11.0, 7.535, 5.14], [2.216, 3.051, 12.496], [3.812, 1.3, 4.234], [11.021, 3.523, 10.845], [14.278, 5.33, 6.332], [0.218, 5.698, 14.168], [12.351, 1.719, 8.044], [6.856, 3.327, 7.574], [10.585, 12.62, 7.666], [10.772, 9.762, 6.073], [9.569, 7.64, 2.229], [1.717, 0.838, 8.097], [12.336, 3.911, 8.814], [5.586, 6.275, 11.973], [2.481, 9.998, 5.642], [10.691, 8.761, 11.815], [3.769, 9.352, 10.609], [14.254, 12.538, 11.83], [11.761, 1.395, 4.235], [5.353, 11.31, 7.709], [13.642, 7.356, 7.307], [7.225, 1.322, 2.604], [3.703, 0.776, 0.38], [0.687, 3.507, 10.659], [10.432, 9.804, 1.886], [9.806, 13.474, 3.238], [5.339, 13.705, 0.159]]}}, "structure_relaxed_by_dft": {"cubic_cell_side_angstrom": 14.384, "positions_angstrom": {"Ge": [[5.594, 8.524, 11.547], [4.451, 11.255, 9.733], [5.813, 5.717, 9.634], [5.133, 13.596, 12.196], [8.907, 3.397, 4.438], [7.057, 3.444, 1.624], [11.68, 11.197, 8.994]], "S": [[9.106, 6.449, 6.163], [8.469, 9.528, 6.487], [1.853, 11.1, 1.211], [2.44, 2.83, 5.218], [14.289, 0.068, 14.302], [6.114, 11.871, 11.136], [2.841, 12.81, 9.783], [7.768, 12.272, 2.446], [3.855, 4.964, 8.743], [8.558, 3.531, 14.283], [13.864, 3.622, 14.375], [11.501, 5.077, 12.012], [13.171, 5.106, 2.942], [12.667, 12.596, 4.947], [6.49, 7.603, 8.554], [8.436, 12.497, 8.333], [8.876, 1.592, 13.754], [5.163, 4.115, 0.618], [0.249, 5.931, 4.062], [8.197, 0.115, 8.673], [7.474, 1.664, 4.667], [7.333, 8.68, 10.081], [5.326, 0.03, 7.262], [7.263, 4.0, 9.553], [10.56, 3.01, 3.013]], "Se": [[9.892, 6.671, 11.813], [7.64, 5.031, 3.287], [8.318, 0.598, 10.844], [5.729, 7.851, 0.647], [3.423, 6.021, 6.88], [12.405, 9.19, 1.257], [3.839, 11.132, 2.333], [13.756, 12.328, 13.815], [10.585, 1.322, 6.236], [10.891, 0.988, 0.151], [0.007, 8.755, 11.875], [5.223, 5.382, 5.35], [9.794, 4.367, 6.428], [0.865, 7.735, 8.493], [13.931, 12.994, 6.722], [0.182, 6.845, 10.574], [2.157, 8.979, 12.921], [3.54, 9.214, 3.567], [4.751, 2.08, 7.914], [5.753, 9.723, 13.599], [11.564, 12.555, 10.957], [6.708, 11.858, 4.287], [1.587, 0.13, 1.339], [13.872, 11.036, 8.049], [7.166, 9.568, 4.737], [2.776, 13.452, 11.896], [10.872, 8.964, 9.183], [3.645, 3.997, 2.216], [13.458, 9.429, 3.36], [6.107, 1.226, 11.347], [4.047, 5.999, 3.428], [14.046, 11.716, 3.436], [14.078, 3.204, 2.19], [4.064, 9.089, 7.026], [3.756, 13.919, 5.714], [0.376, 1.319, 9.859], [1.46, 8.991, 0.804], [7.87, 6.995, 0.171], [10.7, 13.215, 1.063], [0.732, 1.792, 6.006], [2.541, 5.243, 13.022], [10.739, 7.364, 4.933], [2.449, 3.124, 12.189], [3.77, 1.264, 4.199], [10.965, 3.494, 10.673], [14.12, 5.275, 6.14], [0.276, 5.561, 13.927], [12.255, 1.683, 7.925], [6.798, 3.264, 7.524], [10.423, 12.385, 7.337], [10.581, 9.596, 5.869], [9.189, 7.519, 2.056], [1.703, 0.762, 7.985], [12.278, 3.896, 8.658], [5.572, 6.173, 11.949], [2.364, 9.697, 5.567], [10.858, 8.749, 11.598], [3.639, 9.09, 10.313], [13.878, 12.297, 11.508], [11.727, 1.473, 4.162], [5.234, 11.119, 7.502], [13.381, 7.269, 7.124], [7.065, 1.232, 2.524], [3.606, 0.885, 0.358], [0.801, 3.511, 10.421], [10.135, 9.644, 1.587], [9.728, 13.187, 3.17], [5.232, 13.547, 0.216]]}}, "run_times": ["melt and quench on a learned NEP in LAMMPS, and an anneal on PET-MAD-S 1.6, 6 runs (100 atoms): 904 to 1,381 s each on 4 vCPUs (AMD EPYC, Intel Xeon).", "r²SCAN+rVV10 relaxation in VASP, 6 runs (100 atoms): 387 to 2,730 s each on 16 vCPUs (AMD EPYC, Intel Xeon).", "r²SCAN response to a field in VASP, 3 runs (100 atoms): 1,099 to 2,760 s each on 16 vCPUs (AMD EPYC, Intel Xeon).", "r²SCAN+rVV10 force constants in VASP, 3 runs (100 atoms): 527 to 793 s each on 16 vCPUs (AMD EPYC).", "r²SCAN+rVV10 elastic constants in VASP, 6 runs (100 atoms): 932 to 1,839 s each on 16 vCPUs (AMD EPYC, Intel Xeon).", "HSE06 levels in VASP, 4 runs (100 atoms): 180 to 1,503 s each on 16 vCPUs (AMD EPYC, Intel Xeon).", "r²SCAN optical spectrum in VASP, 4 runs (100 atoms): 593 to 1,071 s each on 16 vCPUs (AMD EPYC).", "r²SCAN response to a field in VASP, with no result: 156 s on 16 vCPUs (AMD EPYC)."]}